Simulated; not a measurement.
{"formula": "MnTe2S6", "space_group": "C2/m", "property": "surface energy and band edges", "of": {"face": "(2 0 -1)", "termination": "2 S, with S at 0.25 Å beneath it as cut"}, "method": {"name": "r²SCAN+rVV10 on a slab, with HSE06 for the band edges that are marked so", "program": "dft", "known_error": "Magnets with a gap are untested, and on ten faces of other crystals ionisation energies were on average 0.8 eV too low in r²SCAN and 0.4 eV off in HSE06, and up to 1.7 and 1.1 too low."}, "notes": ["The slab was started in the crystal's magnetic order, and no other was tried at the face.", "Layers, chains or molecules can stay where the learned potential left them, with forces under the limit, so the outer atoms' moves are unsure.", "The moments are sizes, for each element's outermost atoms, however deep those lie. Each is within a sphere whose radius is about 0.4 of its atom's shortest bond, so a change in that bond at the face changes the value by that alone.", "The cut breaks no bond between nearest neighbours.", "The slab's atoms weren't shaken in DFT, so any distortion that orders the orbitals at the face may have been missed. In our tests with a U on six faces whose ions have a choice of orbitals, shaking lowered two surface energies, by 12 and 23%.", "The slab is bare and stoichiometric. A learned potential (PET-OMat) chose its cut and starting positions, from which r²SCAN+rVV10 relaxed it, with its middle held. A reconstruction may have been missed.", "The values leave out spin–orbit coupling.", "The remaining notes are on the crystal's structure and ground state.", "r²SCAN+rVV10 can choose the wrong magnetic order, or give one to a crystal that really has none."], "caution": "The crystal's structure or ground state is in some doubt; see the notes after the results.", "values": {"surface_energy_J_per_m2": 0.15, "ionisation_energy_eV": 5.64, "electron_affinity_eV": 5.51, "ionisation_energy_hse06_eV": 5.82, "electron_affinity_hse06_eV": 5.57, "gap_at_face_eV": 0.14, "tensile_surface_stress_averaged_over_directions_N_per_m": 0.0, "outer_atoms_move_out_from_slab_middle_A": {"S": 0.01}, "moment_within_spheres_of_topmost_atoms_μB": {"Mn": 2.92}, "their_moment_within_spheres_in_the_crystal_μB": {"Mn": 2.93}}, "structure": {"cell": {"a": 11.765, "b": 3.617, "c": 10.646, "beta": 114.26}, "sites": [["Mn", "2a", 0, 0, 0], ["Te", "4i", 0.3439, 0, 0.6807], ["S", "4i", 0.0247, 0, 0.7966], ["S", "4i", 0.3275, 0, 0.3898], ["S", "4i", 0.3525, 0, 0.9205]], "relaxed_in": "r²SCAN+rVV10", "starting_structure": "a calculated one from the Alexandria database", "slab": {"atoms": 54, "thickness_A": 17.4, "surface_cell": {"a": 3.62, "b": 19.64, "gamma": 90.0}}}, "ground_state": {"method": "r²SCAN+rVV10", "program": "dft", "energy_above_hull_meV_per_atom": 81, "magnetic_order": "antiferromagnetic"}, "notes_on_the_results": {"notes": ["The remaining notes are on the crystal's structure and ground state.", "Calculated moments can open a gap as narrow as this crystal's in one that is really a metal, as r²SCAN's do in TaSe₂, though a real gap may also be wider."]}, "run_times": {"this_property": ["The learned potential PET-OMat, first guess at the structure, which DFT may not use (18 atoms): 11 s on 4 vCPUs (Intel Xeon).", "The learned potential PET-OMat, screening and relaxations of candidate slabs, 4 runs: from 1.7 min (at most 96 atoms, 1 face) to 8.0 min (at most 96 atoms, 14 faces) on 16 vCPUs (AMD EPYC), summing to 15 min.", "r²SCAN+rVV10 relaxation in a fixed cell, 8 runs (spin-polarised, cell with vacuum): from 47 s (54 atoms, 14 k-points, 2 steps) to 5.0 min (90 atoms, 7 k-points, 5 steps) on 16 vCPUs, summing to 16 min.", "r²SCAN+rVV10 single point, 15 runs (spin-polarised): from 15 s (18 atoms, 96 k-points) to 8.3 min (90 atoms, 16 k-points, cell with vacuum) on 16 vCPUs (Intel Xeon), summing to 27 min.", "r²SCAN+rVV10 single point with band energies, 5 runs (spin-polarised): from 10 s (18 atoms, 54 k-points, bands at 1 k-point) to 7.2 min (90 atoms, 16 k-points, bands at 15 k-points, cell with vacuum) on 16 vCPUs (Intel Xeon), summing to 20 min.", "r²SCAN+rVV10 single point with band energies (18 atoms, 20 k-points, bands at 1 k-point, spin-polarised): 18 s on 4 vCPUs (Intel Xeon).", "HSE06 single point with band energies, 6 runs (18 atoms, 20 k-points, spin-polarised): from 33 s to 64 s (both of those: bands at 5 k-points) on 16 vCPUs, summing to 5.5 min.", "PBEsol+U single point, 6 runs (18 atoms, 12 k-points, spin-polarised): 13 to 28 s each on 4 vCPUs (Intel Xeon), summing to 2.1 min.", "PBEsol+U search for the lowest filling of the orbitals (18 atoms, 12 k-points, spin-polarised, light settings): 27 s on 4 vCPUs (Intel Xeon).", "HSE06 single point, 4 runs (5 k-points, spin-polarised, cell with vacuum): from 2.0 min (36 atoms) to 14 min (54 atoms) on 16 vCPUs (Intel Xeon), summing to 33 min.", "Together these used 31 vCPU-hours.", "These runs were for 4 cuts of its faces together."]}}